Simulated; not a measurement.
{"formula": "C9H11N3O2", "space_group": "Cc", "property": "refractive index and optical absorption", "method": {"name": "r²SCAN+rVV10 by independent particles, moved to HSE06's gap, without excitons, local fields, phonons or spin–orbit coupling", "program": "dft", "known_error": "In our tests on three crystals of molecules or rare-gas atoms the refractive index was 6 to 9% too high, partly because their relaxed cells are denser than the measured ones."}, "notes": ["Local fields, which are strong in a molecule or a molecular ion, would lower the index most along its bonds, and can halve the birefringence, though they hardly changed a carbonate's.", "The onsets rest on HSE06's gap, which is too narrow in such crystals, and leave out excitons, which lower a real edge and so take back much of that error, or reverse it. In our two tests, that gap lay 0.3 and 0.4 eV above the measured edge of absorption.", "Coordinates of k are in the reciprocal axes of the conventional cell.", "The remaining notes are on the crystal's structure and ground state.", "In a crystal of molecules, the gap in r²SCAN+rVV10 was typically 35 to 45% narrower than by G₀W₀ in our tests."], "structure": {"cell": {"a": 8.68, "b": 19.217, "c": 6.824, "beta": 127.75}, "sites": [["C", "4a", 0, 0.0704, 0], ["C", "4a", -0.0019, 0.1262, 0.8448], ["C", "4a", 0.0063, 0.231, 0.5619], ["C", "4a", 0.0376, 0.3524, 0.4702], ["C", "4a", 0.0744, 0.1133, 0.7177], ["C", "4a", 0.0791, 0.1646, 0.5786], ["C", "4a", 0.0844, 0.3798, 0.7007], ["C", "4a", 0.4195, 0.3081, 0.3188], ["C", "4a", 0.4199, 0.2563, 0.1766], ["H", "4a", 0.0117, 0.4044, 0.0374], ["H", "4a", 0.0209, 0.2674, 0.2862], ["H", "4a", -0.0875, 0.0849, 0.059], ["H", "4a", 0.0568, 0.4853, 0.3978], ["H", "4a", 0.1489, 0.0601, 0.1659], ["H", "4a", 0.1362, 0.0627, 0.7334], ["H", "4a", 0.1452, 0.154, 0.4886], ["H", "4a", 0.1661, 0.348, 0.8675], ["H", "4a", 0.3505, 0.2976, 0.4053], ["H", "4a", 0.3502, 0.2068, 0.1521], ["H", "4a", 0.4412, 0.4782, 0.396], ["O", "4a", 0.093, 0.4641, 0.9265], ["O", "4a", 0.4777, 0.1328, 0.6042], ["N", "4a", 0.0222, 0.2825, 0.4292], ["N", "4a", 0.025, 0.398, 0.3207], ["N", "4a", 0.0314, 0.4421, 0.697]], "relaxed_in": "r²SCAN+rVV10", "starting_structure": "a measured one from the Crystallography Open Database"}, "values": {"refractive_index_at_long_wavelengths": 1.79, "electronic_permittivity": 3.2, "refractive_index_at_589_nm": 1.85, "refractive_index_at_589_nm_by_polarisation": {"nearly perpendicular to the bc plane": 1.55, "at 5° from c": 1.97, "along b": 2.0}, "birefringence_at_long_wavelengths": 0.386, "birefringence_at_589_nm": 0.45, "abbe_number": 16, "onset_of_direct_absorption_at_1_per_μm_eV": 3.89, "onset_above_band_gap_eV": 0.05, "onset_of_direct_absorption_at_10_per_μm_eV": 3.89, "direct_absorption_at_589_nm_per_μm": 0, "efficiency_of_an_ideal_solar_cell_0.5_μm_thick_by_direct_absorption_percent": 0.1}, "ground_state": {"method": "r²SCAN+rVV10", "program": "dft", "energy_above_hull_meV_per_atom": 320, "magnetic_order": "none"}, "notes_on_the_results": {"notes": ["Every transition is moved up by 0.91 eV, which makes the least direct gap 3.89 eV, as in HSE06. The band gap in HSE06 is 3.84 eV, and without phonons nothing is absorbed between the two.", "The transition across r²SCAN+rVV10's least direct gap, at a point near k = (0.04, 0.42, 0.19), is weak: its Kane energy 2|p|²/m is 0.31 eV, as a mean over polarisations. The first transition at that point whose mean Kane energy is 1 eV or more lies 0.98 eV higher. But absorption is strong just above that gap, so the transition across the least direct gap doesn't describe the edge.", "The polarisations' onsets lie close together: their spread, from where one reaches 1 per μm to where all do, is 0.02 eV.", "Up to 11 eV, the mean ε₂, smoothed by 0.1 eV, has 5 peaks, of which the lowest in energy and the most prominent are 3.9 at 4.0 eV, 6.7 at 4.9 eV, 1.8 at 5.8 eV and 4.1 at 6.3 eV.", "The remaining notes are on the crystal's structure and ground state.", "Its volume ends 8% smaller than in the measured structure from which it began. The calculation leaves out thermal and zero-point expansion."]}, "run_times": {"this_property": ["HSE06 single point with band energies (50 atoms, 24 k-points, bands at 3 k-points): 40 s on 16 vCPUs (AMD EPYC).", "r²SCAN+rVV10 single point with independent-particle optics (50 atoms, 40 k-points, 188 bands, k·p interpolation between the k-points): 36 s on 16 vCPUs (AMD EPYC).", "r²SCAN+rVV10 single point with independent-particle optics (50 atoms, 40 k-points, 1 k-point for the optics, 69 empty bands): 39 s on 16 vCPUs (AMD EPYC).", "Together these used 31 vCPU-minutes."]}}